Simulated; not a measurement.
{"formula": "Sc3Ti3In2", "space_group": "Pm", "property": "electric field gradients and quadrupole couplings", "method": {"name": "r²SCAN", "program": "dft", "known_error": "In our tests on 74 crystals, none a known magnet or with a U, 83 quadrupole couplings lay typically 10% from the measured ones, but small ones can be far off, and in four salts with nearly degenerate d orbitals Fe's Mössbauer splittings were mostly 1.6 to 3 times too large."}, "notes": ["The gradients are for atoms at rest. Vzz is the tensor's principal value of largest size. A coupling is the size of eQVzz/h, for the isotope's tabulated quadrupole moment Q (Stone, IAEA, INDC(NDS)-0833, 2021). A site's number counts its element's sites in the structure's order.", "Spin–orbit coupling is left out, which can move the gradients at and beside In. In our tests it moved some heavy elements' by next to nothing, and Bi's in Bi₂Se₃ by over half.", "The gradients are those of the magnetic state, whose order, uneven filling of the orbitals or slight distortion can give a site a gradient or an asymmetry that the structure's symmetry forbids. Where it makes a site's atoms differ, the largest is given. An NQR line leaves out the hyperfine field of that order, which would split it.", "The remaining notes are on the crystal's structure and ground state.", "r²SCAN can give a metal moments that are too large, or that the real one lacks, and can choose the wrong order."], "caution": "Some of these results are doubtful; see the notes after them.", "values": {"sites": {"Sc1": {"Vzz_1e21_V_per_m2": 0.66, "asymmetry": 0.46, "isotope": "45Sc", "quadrupole_coupling_size_MHz": 3.5, "highest_NQR_line_MHz": 0.733}, "Sc2": {"Vzz_1e21_V_per_m2": -0.66, "asymmetry": 0.92, "isotope": "45Sc", "quadrupole_coupling_size_MHz": 3.51, "highest_NQR_line_MHz": 0.683}, "Sc3": {"Vzz_1e21_V_per_m2": -1.05, "asymmetry": 0.83, "isotope": "45Sc", "quadrupole_coupling_size_MHz": 5.56, "highest_NQR_line_MHz": 1.1}, "Ti1": {"Vzz_1e21_V_per_m2": 1.16, "asymmetry": 0.11, "isotope": "49Ti", "quadrupole_coupling_size_MHz": 6.93, "highest_NQR_line_MHz": 1.48}, "Ti2": {"Vzz_1e21_V_per_m2": 0.99, "asymmetry": 0.69, "isotope": "49Ti", "quadrupole_coupling_size_MHz": 5.88, "highest_NQR_line_MHz": 1.2}, "Ti3": {"Vzz_1e21_V_per_m2": 0.89, "asymmetry": 0.4, "isotope": "49Ti", "quadrupole_coupling_size_MHz": 5.29, "highest_NQR_line_MHz": 1.12}, "In1": {"Vzz_1e21_V_per_m2": -0.99, "asymmetry": 0.36, "Vzz_axis": "at 36° to its shortest bond (to Sc)", "isotope": "115In", "quadrupole_coupling_size_MHz": 18.6, "highest_NQR_line_MHz": 3.06}, "In2": {"Vzz_1e21_V_per_m2": 0.96, "asymmetry": 0.22, "Vzz_axis": "at 18° to its shortest bond (to Ti)", "isotope": "115In", "quadrupole_coupling_size_MHz": 17.8, "highest_NQR_line_MHz": 2.96}}}, "structure": {"cell": {"a": 6.08, "b": 4.982, "c": 6.153, "beta": 116.05}, "sites": [["Sc", "1a", 0, 0, 0], ["Sc", "1a", 0.4927, 0, 0.495], ["Sc", "1b", 0.6805, 0.5, 0.2821], ["Ti", "1a", 0.0001, 0, 0.5107], ["Ti", "1b", 0.1823, 0.5, 0.7863], ["Ti", "1b", 0.6997, 0.5, 0.7835], ["In", "1a", 0.4981, 0, 0.9786], ["In", "1b", 0.1802, 0.5, 0.3061]], "relaxed_in": "r²SCAN", "starting_structure": "a calculated one from the Open Quantum Materials Database"}, "ground_state": {"method": "r²SCAN", "program": "dft", "energy_above_hull_meV_per_atom": 34, "magnetic_order": "ferromagnetic"}, "notes_on_the_results": {"notes": ["By Löwdin's projections, In1's p orbital along the axis of Vzz holds 1.01 electrons, and the two across it 1.03 each on average; In2's p orbital along the axis of Vzz holds 1.02 electrons, and the two across it 1.03 each on average. These counts move charge from anions to cations, so they compare only between sites with like neighbours, and to about 0.03 electron. In our tests an imbalance of under 0.2 electron followed the gradient poorly.", "At Sc1, Sc2, Sc3, Ti1, Ti2 and Ti3, a coarser mesh of k-points may change the gradient by up to a quarter, or by 0.04 × 10²¹ V/m² where it is small.", "Where the asymmetry is near 1, Vzz's sign and axis say little."]}, "run_times": {"this_property": ["r²SCAN single point with electric field gradients, 2 runs (8 atoms, spin-polarised): 2.7 min (1,080 k-points) and 5.7 min (2,376 k-points) on 16 vCPUs (Intel Xeon).", "r²SCAN single point (8 atoms, 576 k-points, spin-polarised): 2.4 min on 16 vCPUs (Intel Xeon).", "Together these used 2.9 vCPU-hours."]}}